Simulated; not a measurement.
{"formula": "Ba2In2Se5", "space_group": "Pbca", "property": "relaxed structure and ground state", "method": {"name": "r²SCAN0", "program": "dft", "in_general": "The crystal is relaxed with density functional theory in a plane-wave PAW code, using r²SCAN0, a hybrid of r²SCAN with a quarter of exact exchange, with spin. DFT starts from a learned potential's guess (PET-MAD or PET-OMat) where that lies near the starting structure, and from the starting structure too where the guess goes far. A few collinear magnetic orders are tried wherever a moment survives, and the relaxation keeps the starting symmetry unless such an order lowers it. All this is at 0 K, for perfectly ordered crystals, without zero-point energy, spin–orbit coupling, a Hubbard U or long-range dispersion forces. Here r²SCAN relaxes each crystal first and searches its magnetic orders. r²SCAN0 then relaxes it again on a coarser k-mesh, and its energy is corrected to the usual mesh by the change that r²SCAN shows between the two. In HSE06, where we tested it, that leaves an error of about 2 meV per atom in an insulator, and up to 20 in a metal. Where both functionals give a crystal no moments and a gap of over 0.15 eV, and r²SCAN shows that the coarser mesh displaces its structure, that is corrected in the same way.", "caveats": ["r²SCAN0 is meant for wide gaps. In our tests, those that it put under 5 eV were 0.8 eV too wide on average."]}, "structure": {"cell": {"a": 12.321, "b": 13.758, "c": 13.282}, "sites": [["Ba", "8c", 0.0029, 0.1938, 0.0278], ["Ba", "8c", 0.2503, 0.6905, 0.7459], ["In", "8c", 0.0592, 0.5505, 0.1987], ["In", "8c", 0.2267, 0.0277, 0.4654], ["Se", "8c", 0.0033, 0.7252, 0.2195], ["Se", "8c", 0.0688, 0.5707, 0.8903], ["Se", "8c", 0.0916, 0.0251, 0.878], ["Se", "8c", 0.2384, 0.0414, 0.1445], ["Se", "8c", 0.2399, 0.2107, 0.4879]], "relaxed_in": "r²SCAN0", "starting_structure": "a measured one from the Crystallography Open Database", "before_relaxation": {"space_group": "Pbca", "cell": {"a": 12.225, "b": 13.657, "c": 13.182}, "sites": [["Ba", "8c", 0.0049, 0.1926, 0.0299], ["Ba", "8c", 0.2496, 0.6904, 0.744], ["In", "8c", 0.0602, 0.5511, 0.1957], ["In", "8c", 0.2281, 0.0267, 0.4651], ["Se", "8c", 0.0022, 0.7264, 0.2174], ["Se", "8c", 0.0675, 0.5734, 0.8928], ["Se", "8c", 0.0906, 0.0261, 0.876], ["Se", "8c", 0.2334, 0.0431, 0.1449], ["Se", "8c", 0.2403, 0.2113, 0.4874]]}}, "values": {"volume_Å3_per_atom": 31.27, "density_g_per_cm3": 5.31, "formation_energy_eV_per_atom": -1.632, "band_gap_eV": 3.37, "least_direct_gap_eV": 3.37, "magnetic_order": "none"}, "measured": ["Measured at an unlisted temperature: a = 12.225 Å, b = 13.657 Å and c = 13.182 Å (Eisenmann and Hofmann, Zeitschrift für anorganische und allgemeine Chemie 580, 151, 1990; COD 1539701). The relaxed volume is 2.3% larger. In the measured cell, the relaxed fractional coordinates put every atom within 0.07 Å of its measured place."], "notes_on_the_results": {"notes": ["Relaxed Ba₂In₂Se₅: space group Pbca, 72 atoms in the primitive cell, 31.27 Å³ per atom, 5.31 g/cm³", "Neighbours: Ba1 has 8 Se at 3.25 to 3.90 Å. Ba2 has 8 Se (7 at 3.28 to 3.49 and 1 at 3.93 Å) [1 more Se at 4.62 Å]. In1 and In2 have 4 Se at 2.52 to 2.63 Å [InSe₄ tetrahedron, angles 95 to 128°]. Se1 and Se5 have 1 In at 2.52 to 2.54 Å and 4 Ba at 3.25 to 3.49 Å. Se2 has 2 In at 2.57 and 2.58 Å (107° apart) and 2 Ba at 3.38 and 3.53 Å. Se3 has 2 In at 2.62 and 2.63 Å (115° apart) and 3 Ba (1 at 3.25, 1 at 3.46 and 1 at 3.47 Å). Se4 has 2 In at 2.60 Å (96° apart) and 3 Ba (1 at 3.47, 1 at 3.90 and 1 at 3.93 Å). The shortest In–In distance is 3.88 Å.", "Formation energy: −1.632 eV per atom, from bcc Ba (space group Im-3m), tetragonal In (space group I4/mmm) and trigonal Se (space group P3_121).", "Magnetism: no moments.", "r²SCAN had relaxed the crystal to 31.59 Å³ per atom.", "Band gap (r²SCAN0): 3.37 eV, direct, at Γ. On this structure r²SCAN's gap is 2.01 eV, and direct. r²SCAN0 is meant for wide gaps. In our tests, those that it put under 5 eV were 0.8 eV too wide on average."]}, "run_times": {"this_calculation": ["The learned potential PET-MAD, first guess at the structure, which DFT may not use (72 atoms): 16 s on 4 vCPUs (Intel Xeon).", "r²SCAN single point, 3 runs (72 atoms): from 23 s (1 k-point) to 2.2 min (4 k-points, spin-polarised) on 4 vCPUs (AMD EPYC), summing to 3.1 min.", "r²SCAN single point (72 atoms, 3×3×3 k-mesh): 5 s on one H100 GPU.", "r²SCAN single point, 2 runs (72 atoms, 3×3×3 k-mesh): 43 to 74 s each on 16 vCPUs.", "r²SCAN relaxation (72 atoms, 4 k-points, 6 steps): 5 s on one H100 GPU.", "r²SCAN relaxation, 2 runs (72 atoms, 5 steps): 25 s (1 k-point) and 84 s (3×3×3 k-mesh) on 16 vCPUs.", "r²SCAN0 relaxation (72 atoms, 1 k-point, 6 steps): 1.7 min on 32 vCPUs (AMD EPYC).", "r²SCAN0 single point, 2 runs (72 atoms): 43 s (1 k-point) and 2.8 min (2 k-points) on 32 vCPUs.", "r²SCAN single point with band energies, 2 runs (72 atoms, 4 k-points): 66 s (bands at 5 k-points) and 3.8 min (bands at 42 k-points) on 16 vCPUs (Intel Xeon).", "Together these used 5.3 vCPU-hours and 10 s of an H100."]}}